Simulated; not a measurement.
{"formula": "Sr2FeAuO6", "space_group": "C2/m", "property": "altermagnetism and spin splitting", "method": {"name": "r²SCAN+U (U = 2.5 eV on Fe)", "program": "dft", "known_error": "Its classing of a given order agreed with a second analysis for all 137 antiferromagnets in our tests, so it is as sure as the calculated order and structure."}, "notes": ["The values leave out spin–orbit coupling.", "The remaining notes are on the crystal's structure and ground state.", "In our tests on oxides, the gap in r²SCAN with a U missed measured ones by 0.5 eV on average, and was about as often too wide as too narrow.", "r²SCAN+U can choose the wrong magnetic order, or give one to a crystal that really has none."], "structure": {"cell": {"a": 9.668, "b": 5.559, "c": 5.653, "beta": 125.79}, "sites": [["Sr", "4i", 0.2501, 0, 0.7536], ["Fe", "2a", 0, 0, 0], ["Au", "2d", 0, 0.5, 0.5], ["O", "4i", 0.2474, 0, 0.3094], ["O", "8j", 0.0341, 0.2484, 0.7862]], "relaxed_in": "r²SCAN+U (U = 2.5 eV on Fe)", "starting_structure": "a calculated one from the Alexandria database"}, "values": {"is_altermagnet": false, "largest_spin_moment_within_a_sphere_μB": 3.82}, "ground_state": {"method": "r²SCAN+U", "program": "dft", "energy_above_hull_meV_per_atom": 73, "magnetic_order": "antiferromagnetic"}, "notes_on_the_results": {"notes": ["In the calculated order, spins are parallel out to 5.56 Å, and opposed in half of the Fe–Fe pairs at 5.58 Å and in all at 5.65 Å. The real crystal's pattern can be another.", "It isn't an altermagnet, since a translation takes one spin's atoms to the other's, which makes the two spins' bands the same at every k-point. None of the orders that were searched is one.", "The remaining notes are on the crystal's structure and ground state.", "The crystal's relaxation began in space group R-3 with 10 atoms in the primitive cell, and didn't keep that symmetry."]}}